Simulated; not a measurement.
{"formula": "ZnMnSi2O6", "space_group": "C2/c", "property": "lattice thermal conductivity", "of": {"temperature_K": 600}, "method": {"name": "the phonons' Boltzmann equation with three-phonon, four-phonon and isotope scattering but none by spins, and wave-like tunnelling between branches, on forces from r²SCAN+U", "program": "The DFT code, phono3py 4.13 and FourPhonon 1.3, with our own scripts for the force constants", "known_error": "In our test of r²SCAN near 300 K on 7 crystals with such strongly damped phonons, it was typically a factor of 1.4 from the measured value, and mostly too low. None of those was a metal or a magnet, or held hydrogen."}, "notes": ["The crystal is taken as perfectly ordered, and any mixing of its elements on one kind of site, as in a solid solution, would usually lower the conductivity, and greatly if their masses differ widely.", "The conductivity is a mean over directions, for the perfect lattice as it is at 0 K, whether or not that survives to this temperature.", "The force constants were fitted to the forces in 36 randomly displaced supercells, with Born charges found by perturbation theory with PBEsol+U, on the crystal as relaxed in that, with a U of 3.9 eV on Mn.", "The forces are those of the antiferromagnetic state that was calculated, at 0 K. Heat that the spins carry is left out, and so is their scattering of phonons. That scattering would lower the lattice's part, above all where the spins are disordered. In our test at 300 K, MnF₂, MnO and MnTe, and NiO and Fe₂O₃ with a U, came out at 0.7 to 1.4 times their measured conductivities, but Cr₂O₃ at 3.4 times.", "The strongest bonds set the cubic forces' share, which says little of a loosely held atom.", "The carriers' medians are weighted by the heat that each mode carries, and that of the free path needn't be the product of the other two. These medians follow whichever modes still carry the heat, so more scattering can raise them.", "The carriers' speed along a direction is only its part that way, and the figures that name no direction are of the mean.", "Branches are counted from the lowest at each wavevector.", "The phonons' mesh has 350 wavevectors, and a listed mode's share of the heat is that of all its equivalent wavevectors together. The modes nearest Γ also stand for the longer waves that the mesh misses, so their shares, and those of the lowest frequencies, depend on the mesh. The four-phonon rates are sampled at random, so the lifetime and share of a mode that is scattered mostly that way can be far off.", "Tunnelling between branches is in the conductivity, and is left out of the shares of the heat and of the medians.", "An element's sites are numbered in the order in which the structure lists them.", "The heat capacity and the diffusivity too are the vibrations' alone.", "Wavevectors q are in the reciprocal axes of the conventional cell.", "The remaining notes are on the crystal's structure and ground state.", "In our tests on oxides of divalent Mn or Ni, the gap in r²SCAN with a U was mostly too narrow, by up to 1.8 eV.", "r²SCAN+U can choose the wrong magnetic order, or give one to a crystal that really has none."], "caution": "Some of these results are doubtful; see the notes after them.", "structure": {"cell": {"a": 9.823, "b": 9.398, "c": 5.355, "beta": 110.96}, "sites": [["Zn", "4e", 0, 0.236, 0.25], ["Mn", "4e", 0, 0.8941, 0.25], ["Si", "8f", 0.1958, 0.4172, 0.7186], ["O", "8f", 0.1177, 0.266, 0.6167], ["O", "8f", 0.1265, 0.0867, 0.1627], ["O", "8f", 0.1451, 0.4756, 0.9599]], "relaxed_in": "r²SCAN+U (U = 1.7 eV on Mn)", "starting_structure": "a calculated one from the Materials Project"}, "values": {"conductivity_W_per_m_K": 3.0, "conductivity_by_axis_W_per_m_K": {"a": 2.2, "b": 2.1, "c": 4.3}, "principal_conductivities_W_per_m_K": [2.1, 2.2, 4.7], "isotopically_pure_conductivity_W_per_m_K": 3.0, "conductivity_in_100_nm_grains_W_per_m_K": 2.6, "conductivity_by_axis_within_one_100_nm_grain_W_per_m_K": {"a": 1.9, "b": 1.8, "c": 4.0}, "frequency_below_which_heat_is_carried_in_100_nm_grains_cm-1": {"50%": 87, "90%": 681}, "percent_of_heat_by_the_lowest_three_branches_in_100_nm_grains": 54, "lattice_thermal_diffusivity_mm2_per_s": 0.94, "isochoric_heat_capacity_MJ_per_m3_K": 3.16, "heat_carriers": {"median_free_path_nm": 8.1, "median_speed_km_per_s": 3.2, "median_lifetime_ps": 2.4, "percent_of_heat_capacity_that_carries_half_the_heat": 0.92}, "heat_carriers_along_the_best_direction": {"median_speed_km_per_s": 2.7, "median_lifetime_ps": 1.4, "percent_of_heat_capacity_that_carries_half_the_heat": 1.3}, "heat_carriers_along_the_worst_direction": {"median_speed_km_per_s": 2.6, "median_lifetime_ps": 4.2, "percent_of_heat_capacity_that_carries_half_the_heat": 0.22}, "frequency_below_which_heat_is_carried_cm-1": {"50%": 76, "90%": 567}, "percent_of_heat_by_frequency_cm-1": {"0 to 100": 61, "100 to 200": 16, "200 to 300": 7, "300 to 400": 3, "400 to 500": 2, "500 to 600": 1, "600 to 700": 2, "700 to 800": 3, "over 800": 5}, "percent_of_heat_by_branch": {"1": 24, "2": 20, "3": 17, "4": 2, "5": 1, "6": 1, "7 to 60": 35}, "modes_that_carry_the_most_heat": [{"branch": 3, "at": "q = (1/5, 0, 0)", "equivalent_wavevectors": 2, "frequency_cm-1": 48, "speed_km_per_s": 6.8, "lifetime_ps": 11, "percent_of_heat": 4.0}, {"branch": 2, "at": "q = (0, 0, 1/7)", "equivalent_wavevectors": 2, "frequency_cm-1": 40, "speed_km_per_s": 4.0, "lifetime_ps": 17, "percent_of_heat": 2.7}, {"branch": 1, "at": "q = (1/5, 1/5, 0)", "equivalent_wavevectors": 4, "frequency_cm-1": 29, "speed_km_per_s": 3.0, "lifetime_ps": 21, "percent_of_heat": 2.5}, {"branch": 3, "at": "q = (0, 1/5, 0)", "equivalent_wavevectors": 2, "frequency_cm-1": 41, "speed_km_per_s": 5.7, "lifetime_ps": 9.7, "percent_of_heat": 2.4}, {"branch": 3, "at": "q = (1/5, 1/5, 0)", "equivalent_wavevectors": 4, "frequency_cm-1": 67, "speed_km_per_s": 6.2, "lifetime_ps": 4.3, "percent_of_heat": 2.2}, {"branch": 1, "at": "q = (1/5, 0, 0)", "equivalent_wavevectors": 2, "frequency_cm-1": 28, "speed_km_per_s": 4.1, "lifetime_ps": 16, "percent_of_heat": 2.1}, {"branch": 2, "at": "q = (0, 1/5, 0)", "equivalent_wavevectors": 2, "frequency_cm-1": 29, "speed_km_per_s": 4.0, "lifetime_ps": 17, "percent_of_heat": 2.1}, {"branch": 3, "at": "q = (0, 0, 1/7)", "equivalent_wavevectors": 2, "frequency_cm-1": 76, "speed_km_per_s": 6.6, "lifetime_ps": 4.1, "percent_of_heat": 1.8}], "heat_capacity_weighted_anharmonic_linewidth_percent_of_frequency": 4.7, "cubic_forces_at_classical_thermal_displacements_percent_of_harmonic": 20, "four_phonon_percent_of_heat_carrying_phonons_scattering": 15, "tunnelling_percent_of_conductivity": 26}, "ground_state": {"method": "r²SCAN+U", "program": "dft", "energy_above_hull_meV_per_atom": 11, "magnetic_order": "antiferromagnetic"}, "notes_on_the_results": {"notes": ["The direction of the lowest principal value lies along b.", "The conductivity would be 14% higher without four-phonon scattering, and unchanged in the relaxation-time approximation.", "Our own correction for the longest sound waves, which phono3py's mesh samples poorly, gives 10% of the conductivity.", "The grains' walls are taken to scatter every phonon. The conductivity in grains includes 0.78 W/(m K) of tunnelling, which was calculated again with the walls' scattering added to the modes' widths. The values by axis within one grain include tunnelling.", "Tunnelling isn't calculated again for the mean values without four-phonon scattering and with one isotope of each element, but is held at 0.78 W/(m K).", "By the fitted force constants, the lowest optical mode at Γ is 103 cm⁻¹, with 70% of its kinetic energy on O (59% on O3 and 11% on O1) and 11% on Zn; and the lowest mode of the waves that double the cell, at the zone-boundary point q = (1, 0, 0), is 56 cm⁻¹, with 62% of its kinetic energy on O (48% on O3), 16% on Zn and 15% on Si. A mode can be low because its atoms are heavy, so these shares needn't show which atom is held most loosely.", "At 600 K its phonons are strongly damped. Heat then also shifts their frequencies, which is left out, and can change the value by a third or more.", "A separate calculation of its harmonic spectrum, by frozen waves, found no imaginary mode at its own wavevectors."]}, "run_times": {"this_property": ["Drawing of randomly displaced supercells: 3 s on 4 vCPUs (AMD EPYC).", "r²SCAN+U single point, 40 runs (spin-polarised): from 16 s (120 atoms, 2 k-points) to 76 s (200 atoms, 4 k-points) on 16 vCPUs, summing to 28 min.", "PBEsol+U single point, 2 runs (40 atoms, spin-polarised): 21 s (20 k-points) and 68 s (84 k-points) on 4 vCPUs (Intel Xeon).", "PBEsol+U relaxation (40 atoms, 20 k-points, spin-polarised, 6 steps): 1.8 min on 4 vCPUs (AMD EPYC 7R43).", "PBEsol+U single point with band energies, 2 runs (40 atoms, 84 k-points, spin-polarised): 25 s (bands at 11 k-points) and 30 s (bands at 66 k-points) on 16 vCPUs.", "PBEsol+U DFPT permittivity and Born charges with their ground state (40 atoms, 45 k-points, further k-points of its own for the field's response, spin-polarised): 2.3 min on 16 vCPUs (AMD EPYC).", "phono3py and FourPhonon, phonon Boltzmann transport with three-phonon scattering and randomly sampled four-phonon processes, after a fit of force constants to given forces (20 atoms, 350 three-phonon q-points): 7.0 min on 16 vCPUs (AMD EPYC).", "Together these used 10 vCPU-hours."]}}